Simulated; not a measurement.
{"formula": "Zn2SnSiAs4", "space_group": "I-4", "property": "point defect", "of": {"defect": "Sn on Zn's site", "site": ["Zn", "2a", 0, 0, 0]}, "method": {"name": "HSE06 supercell at one k-point, with the atoms held where r²SCAN left them after a search in PBEsol, and corrected for its size", "program": "VASP 6.6.1, with our DFT code for the band gap and the permittivities, and pydefect 0.10.1 for the correction", "known_error": "This sort of defect wasn't checked systematically, but donors' levels deeper than 0.1 eV were 0.3 eV from measured ones on average, and anion vacancies' 0.5 eV."}, "notes": ["Only the nearest neighbours are listed, so longer bonds may be left out."], "caution": "Some of these results are doubtful; see the notes after them.", "structure": {"cell": {"a": 5.733, "c": 11.356}, "sites": [["Zn", "2a", 0, 0, 0], ["Zn", "2c", 0, 0.5, 0.25], ["Sn", "2b", 0, 0, 0.5], ["Si", "2d", 0, 0.5, 0.75], ["As", "8g", 0.2297, 0.2454, 0.8672]], "relaxed_in": "r²SCAN", "starting_structure": "a calculated one from the Open Quantum Materials Database"}, "values": {"host_band_gap_eV": 1.36, "stable_charges": [2, 1, 0], "transition_levels": [{"charges": "+2/+1", "above_valence_band_eV": 1.27, "below_conduction_band_eV": 0.09}, {"charges": "+1/0", "above_valence_band_eV": 1.32, "below_conduction_band_eV": 0.04}]}, "ground_state": {"method": "r²SCAN", "program": "our DFT code", "energy_above_hull_meV_per_atom": 7, "magnetic_order": "none"}, "notes_on_the_results": {"notes": ["Charges from +2 to −4 were calculated, in a supercell of 48 atoms whose images lie 10.7 Å apart. There, at one mean-value k-point, away from Γ, VASP relaxed 26 defect structures with PBEsol, and then, with r²SCAN, the best at each charge that the defect held. A relaxation stops, often at its first step in the second functional, once it is predicted to gain under 4 meV more in the first or 8 meV in the second, and that gain is counted. One that runs out of steps may have up to 50 meV left. The size correction (after Kumagai and Oba) uses a static permittivity of 14.0 to 14.2 by axis. Of two sites it is on the one that is lowest at a charge of +2, by 0.01 eV in PBEsol. Its other charges were started only there, and on another site its levels may differ.", "VASP then ran HSE06 on five of the defect's structures and on the perfect cell, with the atoms held. Those are the states that were stable in r²SCAN or might become so, and the hybrid hasn't tested any other charge. The valence-band top is the perfect cell's highest level, moved by r²SCAN's step from its k-point to the true top, and the gap of 1.4 eV is HSE06's by our DFT code. These values leave out spin–orbit coupling, which narrows the ground state's gap by 0.10 eV.", "As the Fermi level rises through the gap, the defect's charge goes from +2 to +1, then 0. (+2/+1) lies 1.27 eV above the valence-band top and 0.09 eV below the conduction-band bottom. (+1/0) lies 1.32 eV above the valence-band top and 0.04 eV below the conduction-band bottom. No negative state was found to be stable in the gap (though the crossing (0/−1) lies only 0.34 eV inside the conduction band).", "Counting from the valence-band top, the study from r²SCAN's energies, in the same gap, has (+2/+1) at 1.13 eV; (+1/0) at 1.24 eV.", "At a charge of +2, it has 4 As at 2.60 Å, where Zn had 4 As at 2.45 Å. At a charge of +1, with one unpaired electron and 55% of the atoms' spin on one Sn and two As, it has 4 As at 2.67 Å, where Zn had 4 As at 2.45 Å. At a charge of 0, it has 4 As at 2.71 to 2.98 Å, where Zn had 4 As at 2.45 Å, and lies 0.5 Å off the site, and one As atom has moved 1.0 Å away from the defect's site.", "At a charge of −4 at least one starting structure didn't settle, or rearranged the whole cell, and is left out.", "The charge +1 is stable by only 0.03 eV, which is within this method's error, so it may not be stable at all.", "The remaining notes are on the crystal's structure and ground state.", "At its size, the gap in r²SCAN is typically 20 to 40% too narrow, by our tests, and can be under half the real one."]}, "run_times": {"this_property": ["Our DFT code, r²SCAN single point (8 atoms, 4×4×4 k-mesh): 9 s on 4 vCPUs (AMD EPYC).", "Our DFT code, HSE06 single point with band energies (8 atoms, 75 k-points, bands at 3 k-points): 60 s on 16 vCPUs (AMD EPYC).", "Our DFT code, r²SCAN single point with band energies (8 atoms, 5×5×5 k-mesh, bands at 4 k-points): 12 s on 4 vCPUs (AMD EPYC).", "Our DFT code, r²SCAN DFPT Γ-point phonons, permittivity and Born charges with their ground state (8 atoms, 128 k-points, further k-points of its own for the field's response): 63 s on 16 vCPUs (AMD EPYC).", "pydefect, finite-size charge corrections, 35 runs: 2 to 5 s each on 4 vCPUs, summing to 78 s.", "Its runs, timed or not, include those on the perfect crystal, and the semilocal search for the defect's structures."]}}